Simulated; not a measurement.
{"defect": "a dangling bond on Si, backed by two N and one O", "passivant": "SH", "place": "1.9 Å into the amorphous Si₄O₅N₂ from interface 1, Si(001) under Si₄O₅N₂", "stack": "Si₄O₅N₂ on Si(001)", "series": ["one dangling bond's passivants (at H150, a dangling bond on Si, backed by two N and one O) in a stack of Si₄O₅N₂ on Si(001), by the passivant", "SH on the dangling bonds in a stack of Si₄O₅N₂ on Si(001)"], "model": "The clean cell has 236 atoms and is 11.5 × 11.5 Å in the plane. It repeats 18 Å of Si and 11 Å of amorphous Si₄O₅N₂, with no vacuum. In the plane the Si has r²SCAN's lattice constant (a = 5.444 Å). The film is one small, fully bonded network of about 2.4 g/cm³, which stands in for the glass. The channel's atoms with one, two and three bonds to O or N number 4, 4 and 1 at interface 1, and 4, 5 and 3 at interface 2. The cell is one of 48 networks that were annealed by switching bonds under a model of springs, with six H atoms on chosen sorts of site. The learned potential PET-MAD relaxed the lowest, and r²SCAN chose among eight for a low energy, a clean gap, a small field in the channel and a usual density. The cell was aged until 47 anneals and pushes with PET-MAD proposed nothing that r²SCAN put 0.01 eV lower. r²SCAN then relaxed its atoms and its period. A real interface has many local structures, and this is only one.", "method": "Plane-wave PAW DFT in our DFT code, with waves that fade out about a cutoff of 510 eV and end at 561, the one k-point (¼, ¼, ¼) and 0.01 eV of Gaussian smearing. The meta-GGA r²SCAN and the screened hybrid HSE06 each relaxed all the atoms, at a fixed lattice. The learned potential PET-MAD, which knows no charge, relaxed 12 starts of the bare defect and 50 with the passivant, and proposed their forms. Rough neutral single points, and then the relaxed states' orbitals, suggested which charges could be stable with the Fermi level between about -1.6 and 2.7 eV on HSE06's scale below. No charge past ±4 was tried, nor past ±2 in a cell that differs from the clean one only by an O atom or an added H. r²SCAN relaxed the likeliest forms, and any that were built by rule, with the charge +1, 0 or −1 when bare and 0 with the passivant. In each charge that the passivated one held, it also relaxed any new form among the lowest two that another learned potential found from those forms and 32 or more distortions. For the passivated defect that search had two rounds, whose starts and forms are counted together, repeats included. The second had more and other distortions, and handed up to twice as many forms to r²SCAN. HSE06 relaxed the lowest of them, and further starts. Each charge's lowest state was then solved again with a free spin and a search for lower electronic states. A charge counts only if it stays at the defect, and its periodic images are removed by this study's own solution of Komsa and Pasquarello's model for layered dielectrics. The single points are only of the charges that HSE06 holds. So small a cell can't show a shallow level. A layer's band edges are calculated apart, in the same functional on a k-mesh, and lined up by the potential at its inner atoms. They are the bulk material's, and lack a thin layer's confinement, though a monolayer's are those of the lone sheet. A crystal's have r²SCAN's shift from spin–orbit coupling, which nothing else has, and a glass's lie in the tails of its bands. No energy has vibrations or temperature.", "known_errors": "Against 10 measured activation energies of H₂'s reaction with dangling bonds and of the H's loss, with zero-point terms, HSE06 was 0.35 eV off on average (16% of their size). That missed our marks, but beat predicting no change between like cases. The others' mean misses were: HISS 0.36 eV (17%), r²SCAN 0.39 eV (18%). At the Si and Ge of a channel, its barriers counted from H₂ in the gas were on average 0.33 eV too low (21%), and its energies to free an H atom 0.48 eV too high (18%). Some of the measured barriers count from H₂ dissolved in the oxide, which could move that first error by 0.1 eV (6%) either way. Those are all in Si, SiGe, SiC or SiO₂, and no other material's, passivant's or step's energy was checked. r²SCAN's anharmonic X–H stretches were on average 2.6% from 12 measured ones, some of them on free surfaces. That failed our check, as it did no better between like cases than predicting no change. Against 10 measured levels of dangling bonds at Si and SiC under SiO₂, HSE06 was 0.58 eV off on average (28% of the gap). That failed our check, as it did no better between like cases than predicting no change. On Si its +1/0 levels were on average 0.31 eV too low (28%), and its 0/−1 levels 0.13 eV too high (12%). On SiC those of a C adatom over a second-layer C, which may not be the measured centre, were 2.01 eV too high (62%). Against 46 measured levels of main-group defects in bulk crystals, placed in the middle of such stacks' channels, HSE06 gave a value for 43, and was 0.13 eV off on average (7% of the gap). That missed our marks, but beat predicting no change between like cases. Against 24 measured levels of transition metals placed likewise, HSE06 was 0.18 eV off on average (13% of the gap). That passed our check. Against 9 measured levels in insulators, which are less surely assigned, HSE06 gave a value for 7, and was 0.54 eV off on average (8% of the insulator's calculated gap), mostly too low. That missed our marks, but beat predicting no change between like cases. Against 36 measured valence offsets at insulators, HSE06 was 0.73 eV off on average (36% of their size), mostly too low. That missed our marks, but beat predicting no change between like cases. HSE06's isotropic hyperfine couplings were a median of 22% from 9 measured ones. That missed our marks, but beat predicting no change between like cases. A 4×4 k-mesh moved r²SCAN's formation energies of seven defects by up to 0.03 eV (about 1%) in a stack on Si that is 12 Å wide, and a Si vacancy's by 0.18 eV (about 5%) in one of 11 Å. The search for forms had one round unless the method says two, and it can miss a lower one, above all in a glass. After one round, a harder search put some charge over 0.1 eV lower in r²SCAN in 18 of 70 random defects, by 0.55 eV on average (19% of those formation energies) and up to 1.3. After two, a third round did so in 8 of 50 others, by 0.47 eV on average (23% of those formation energies) and up to 1.0. A state with fewer than two unpaired electrons had our DFT code's light search for lower electronic states, and its standard one lowered none of 180 such states. In 139 defects, VASP's r²SCAN levels on the same structures differed by 0.02 eV on average (0.8% of the first layer's HSE06 gap). In 73 cases drawn at random, a wider search from another seed found a passivated form over 0.1 eV lower in r²SCAN for 21, by up to 3.44 eV (74% of its binding energy). In 69 cases, VASP's r²SCAN binding energy on the same structures differed by 0.03 eV on average (0.5%).", "notes": ["The stack was built round an H atom at this site, so a larger passivant may have less room than one that was there as the insulator grew.", "In each charge the search preferred forms in which the passivant stays as a cap on that atom. One with other bonds can be lower.", "Bare: The defect may have further levels in its own layer's wider gap, since a charge whose orbital lies in the bands of Si can't be kept on it here.", "Bare: At a level outside the gap of Si, one of the two charges would in time give its carrier to those bands. It stays at the defect here, since this thin cell's gap is wider or its own atoms hold it.", "With the passivant: No other charge was run, as no form had an orbital at the defect that could take one in that range. This cell can't show a shallow level.", "With the passivant: The defect may have further levels in its own layer's wider gap, since a charge whose orbital lies in the bands of Si can't be kept on it here."], "conventions": "Edges, levels and orbitals count from each functional's own valence edge of Si, where that layer comes nearest to the bare defect. A built-in field makes that edge vary with depth, which moves any energy that changes the charge. A binding energy is what it takes to remove the passivant, and a reaction energy is negative where passivation gives energy off. A solid element has its r²SCAN structure, a dense k-mesh, and no spin unless it's Cr, Mn, Fe, Co or Ni. An energy at an edge or at mid-gap has the Fermi level there in Si, and each defect in its lowest held charge. Atoms keep their numbers in the clean stack, added ones follow those, and z runs across the layers. Each near atom is at its periodic image nearest the defect, so a bond may cross the cell's edge. An IAO charge is an atom's charge in our DFT code's intrinsic atomic orbitals.", "band_edges_eV": {"HSE06": {"Si": {"valence": 0.0, "conduction": 1.13}, "amorphous Si₄O₅N₂": {"valence": -2.43, "conduction": 3.57}}, "HISS": {"Si": {"valence": 0.0, "conduction": 1.41}, "amorphous Si₄O₅N₂": {"valence": -2.76, "conduction": 4.1}}, "TASK": {"Si": {"valence": 0.0, "conduction": 1.0}, "amorphous Si₄O₅N₂": {"valence": -2.32, "conduction": 4.3}}, "r²SCAN": {"Si": {"valence": 0.0, "conduction": 0.76}, "amorphous Si₄O₅N₂": {"valence": -2.04, "conduction": 3.0}}, "G₀W₀ from HSE06, in the bulk crystal, on HSE06's scale, with no like correction to the defect's levels": {"known_error": "G₀W₀'s edges aren't shown to be better than the hybrids'. It has no vertex terms or vibrations, its gap of Si is 1.41 eV, or 26% over the 1.12 measured at room temperature, and a start from r²SCAN made seven crystals' gaps 6 to 15% narrower.", "Si": {"valence": -0.55, "conduction": 0.86}}}, "binding_energy_eV": {"against a free SH radical": {"with both in charge 0": {"HSE06": 3.38, "HISS": 3.41, "r²SCAN": 3.48}, "at the valence edge": {"HSE06": 2.25, "HISS": 2.12, "r²SCAN": 2.79}, "at mid-gap": {"HSE06": 2.81, "HISS": 2.83, "r²SCAN": 3.17}, "at the conduction edge": {"HSE06": 3.37, "HISS": 3.41, "r²SCAN": 3.48}}}, "reaction_energy_at_mid-gap_eV": {"exchanging atoms with orthorhombic S₈ and H₂ molecules": {"HSE06": -1.46, "HISS": -1.59, "r²SCAN": -1.73}, "from H₂S, giving off 1/2 H₂": {"HSE06": -1.04, "HISS": -1.09, "r²SCAN": -1.45}}, "effect on the gap of Si": {"bare, it has the charge +1 across the gap, as a fixed charge or an ionised donor; with the passivant, it is neutral across the gap": ["HSE06"], "bare, it has a deep level in the gap; with the passivant, it is neutral across the gap": ["HISS", "r²SCAN"]}, "lowest_held_charges_as_the_Fermi_level_rises_through_that_gap": {"bare": {"HSE06": ["+1"], "HISS": ["+1", "0"], "TASK": ["+1", "0"], "r²SCAN": ["+1", "0"]}, "passivated": {"HSE06": ["0"], "HISS": ["0"], "r²SCAN": ["0"]}}, "charge_transition_levels_eV": {"bare": {"+1/0": {"HSE06": 1.13, "HISS": 1.29, "TASK": 0.68, "r²SCAN": 0.69}, "0/−1": {"HSE06": 1.59, "HISS": 1.98, "TASK": 1.59, "r²SCAN": 1.36}}, "passivated": "No deep level was found."}, "agreement_of_the_functionals": {"spread_of_the_binding_energy_at_mid-gap": "0.36 eV, or 13% of HSE06's binding energy", "all_give_the_reaction_with_the_elements_one_sign": true, "all_give_one_effect_on_the_gap": false}, "bare_at_mid-gap_in_HSE06": [{"charge": "+1", "net_spin_moment_mu_B": 0, "atoms": [{"atom": "Si149", "bonds_angstrom": {"O197": 1.597, "N126": 1.69, "N128": 1.751, "N131": 1.891}, "bond_angles_degrees": [86.8, 87.5, 114.0, 119.5, 120.1, 120.6], "iao_charge": 1.62, "iao_charge_in_the_clean_stack": 1.38}], "new_bonds_angstrom": {"N131–Si149": 1.89}, "largest_move_of_a_host_atom_angstrom": {"within 5 Å": 0.8, "beyond": 0.16}, "included_correction_for_periodic_images_eV": 0.1}], "passivated_in_HSE06": [{"charge": "0", "net_spin_moment_mu_B": 0, "atoms": [{"atom": "S237", "bonds_angstrom": {"H238": 1.345, "Si149": 2.14}, "bond_angles_degrees": [85.7], "iao_charge": -0.32}, {"atom": "H238", "bonds_angstrom": {"S237": 1.345}, "iao_charge": 0.13}, {"atom": "Si149", "bonds_angstrom": {"O197": 1.619, "N126": 1.749, "N128": 1.774, "S237": 2.14}, "bond_angles_degrees": [100.5, 104.7, 104.8, 107.2, 117.6, 122.9], "iao_charge": 1.41, "iao_charge_in_the_clean_stack": 1.38}], "new_bonds_angstrom": {"Si149–S237": 2.14, "S237–H238": 1.35}, "largest_move_of_a_host_atom_angstrom": {"within 5 Å": 0.24, "beyond": 0.06}, "localised_orbitals": [{"eV": -1.82, "spin": "both", "filling": 1.0, "share_on_the_near_atoms": 0.39, "largest_shares": {"S237": 0.27}}], "included_correction_for_periodic_images_eV": 0.0, "near_atoms_angstrom": {"S237": [-0.49, 0.01, 0.72], "H238": [-0.66, -0.82, -0.33], "Si149": [1.15, 0.81, -0.39], "O197": [0.53, 0.83, -1.88], "N128": [2.55, -0.25, -0.1], "O205": [0.08, -2.22, -1.92], "N126": [1.77, 2.43, -0.14], "O196": [2.14, 0.57, 2.32], "Si111": [-0.15, 0.62, -3.37], "Si179": [3.05, -0.51, 1.51], "O190": [-0.29, 1.32, 3.19], "O215": [-0.59, 3.56, 0.62], "O223": [-2.57, 2.53, -0.67], "Si161": [1.29, 1.68, 3.13], "Si175": [1.01, 3.56, 0.88], "Si114": [-0.33, -1.73, -3.48], "Si178": [3.75, -0.15, -1.28], "Si182": [0.93, -3.58, -1.65], "Si165": [3.35, 2.75, -0.78], "N132": [-2.49, -3.63, 0.34], "N131": [3.77, 1.48, -1.82]}}], "hydrogen's_vibrations_in_r²SCAN": {"charge": "0", "stretches_with_only_that_bond's_atoms_moving_per_cm": [{"bond": "S237–H238", "length_angstrom": 1.347, "with_H": {"harmonic": 2648, "anharmonic_fundamental": 2550}, "with_D": {"harmonic": 1901, "anharmonic_fundamental": 1851}}]}, "higher_forms_with_the_passivant": {"charge 0": {"r²SCAN": [{"eV_higher": 0.05, "net_spin_moment_mu_B": 0, "new_bonds_angstrom": {"Si149–S237": 2.12, "S237–H238": 1.34}}]}}, "run_times": ["r²SCAN relaxation in our DFT code, 12 runs (235 to 237 atoms): 57 to 218 s each on 16 vCPUs (AMD EPYC, Intel Xeon).", "search of the defect's forms with the learned potential PET-MAD, 3 runs (235 to 237 atoms): 211 to 285 s each on 16 vCPUs (AMD EPYC, Intel Xeon).", "r²SCAN single point with a search for lower states in our DFT code, 5 runs (235 to 237 atoms): 83 to 186 s each on 16 vCPUs (AMD EPYC, Intel Xeon).", "r²SCAN rough single points on the proposed forms in our DFT code, 3 runs (235 to 237 atoms): 54 to 86 s each on 16 vCPUs (AMD EPYC, Intel Xeon).", "HSE06 relaxation in our DFT code, 4 runs (235 to 237 atoms): 187 to 763 s each on 16 vCPUs (AMD EPYC, Intel Xeon).", "HSE06 single point with a search for lower states in our DFT code, 4 runs (235 to 236 atoms): 28 to 40 s each on one H200.", "HSE06 relaxation in our DFT code (235 atoms): 16 s on one H200.", "HISS single point with a search for lower states in our DFT code, 4 runs (235 to 236 atoms): 48 to 57 s each on one H200.", "TASK single point with a search for lower states in our DFT code, 4 runs (235 to 236 atoms): 86 to 137 s each on 16 vCPUs (AMD EPYC).", "relaxations with a learned potential, and not DFT, 2 runs (237 atoms): 8 to 13 s each on one shared H100.", "HSE06 single point with a search for lower states in our DFT code (237 atoms): 1,351 s on 32 vCPUs (Intel Xeon).", "HISS single point with a search for lower states in our DFT code (237 atoms): 509 s on 32 vCPUs (AMD EPYC).", "r²SCAN displacements of hydrogen in our DFT code (237 atoms): 151 s on 16 vCPUs (AMD EPYC)."]}